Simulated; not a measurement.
{"material": "amorphous Zr₉₀Hf₁₀ oxide", "nominal_atomic_percent": {"Hf": 3.33, "O": 66.67, "Zr": 30.0}, "how_its_cells_were_made": "The learned potential PET-MAD-S 1.6 cooled 6 melts of about 100 atoms (starting temperature 3600 to 4200 K) at 78 to 280 K/ps, with its pressure corrected to DFT's, to 45% of their starting temperature, and then to 300 K in a few ps. VASP, in r²SCAN+rVV10 without spin, then relaxed each glass's atoms and volume at 0 K. Springs kept the hot anions from pairing. So fast a quench leaves more disorder than a real glass has, and the composition may really crystallise or unmix.", "cell": "Number 6 of 6. One cell's values scatter about the glass's.", "atoms_in_the_cell": {"Hf": 3, "O": 66, "Zr": 30}, "structure": {"method": "A learned potential's quench, last relaxed in r²SCAN+rVV10 by our DFT code.", "cubic_cell_side_angstrom": 10.756, "positions_angstrom": {"Hf": [[9.62, 2.02, 9.67], [6.0, 9.01, 1.25], [4.18, 9.26, 6.58]], "O": [[2.25, 0.35, 0.03], [1.97, 0.25, 3.91], [5.14, 8.31, 5.09], [8.35, 7.5, 4.72], [5.36, 10.17, 10.52], [10.67, 2.89, 3.16], [10.7, 9.04, 6.78], [1.8, 3.56, 4.97], [2.58, 7.91, 3.21], [4.36, 0.09, 7.92], [3.66, 7.35, 7.27], [4.67, 9.7, 2.67], [9.86, 8.74, 9.8], [0.33, 3.58, 9.42], [5.96, 4.01, 7.41], [4.63, 7.36, 1.11], [5.98, 1.89, 8.76], [2.04, 8.94, 9.2], [0.16, 6.22, 9.58], [2.62, 6.26, 10.26], [2.51, 2.11, 2.21], [10.0, 0.44, 4.0], [2.3, 9.66, 6.62], [6.41, 7.63, 2.85], [2.77, 5.07, 7.87], [5.36, 3.54, 0.21], [1.62, 1.25, 6.83], [7.68, 10.01, 4.45], [9.17, 7.47, 2.14], [0.46, 6.1, 4.62], [7.72, 9.91, 1.67], [9.27, 4.9, 3.41], [2.84, 3.88, 0.31], [10.36, 2.03, 0.81], [3.79, 5.7, 4.74], [8.29, 5.72, 9.28], [8.95, 2.95, 5.28], [6.69, 2.13, 5.79], [7.63, 2.38, 2.82], [3.84, 3.35, 6.35], [0.18, 0.29, 9.15], [4.95, 1.49, 1.66], [9.08, 5.41, 6.29], [4.55, 0.34, 5.38], [6.34, 6.41, 6.71], [0.64, 7.62, 0.87], [1.66, 5.27, 2.28], [8.3, 0.41, 9.35], [7.28, 4.84, 1.63], [0.02, 8.64, 4.24], [5.57, 5.65, 9.42], [4.53, 5.1, 2.36], [0.18, 3.74, 6.86], [10.68, 10.14, 1.73], [9.86, 0.62, 6.62], [4.52, 2.76, 3.78], [8.56, 3.29, 8.25], [8.13, 2.92, 10.73], [9.93, 5.11, 0.85], [7.5, 10.43, 6.94], [6.61, 4.83, 4.34], [2.99, 2.12, 8.89], [7.3, 7.89, 10.49], [5.87, 8.79, 7.86], [0.5, 6.45, 7.25], [8.43, 8.01, 7.43]], "Zr": [[4.33, 5.51, 0.31], [3.96, 0.66, 3.41], [10.57, 4.12, 4.84], [7.71, 6.1, 3.14], [10.11, 7.32, 5.84], [7.06, 8.57, 5.84], [2.03, 3.22, 7.29], [8.35, 1.0, 5.35], [6.32, 10.66, 8.95], [5.05, 1.89, 6.83], [3.52, 2.0, 0.3], [9.98, 4.95, 8.19], [0.84, 7.17, 2.89], [0.76, 9.49, 10.74], [2.99, 4.09, 3.51], [9.07, 3.46, 1.86], [4.43, 5.47, 6.66], [0.72, 10.51, 5.53], [0.66, 1.19, 2.47], [7.46, 4.16, 6.0], [1.11, 4.97, 0.22], [9.35, 9.88, 8.05], [4.42, 7.23, 3.3], [2.01, 7.0, 8.46], [2.25, 0.23, 8.49], [9.31, 7.02, 0.09], [6.83, 7.09, 8.65], [9.04, 9.45, 2.99], [5.94, 3.26, 2.33], [6.77, 3.76, 9.42]]}}, "density": {"method": "The volume that VASP's r²SCAN+rVV10 gave after the learned potential's quench.", "known_error": "It was 4% from the measured density (root mean square) in 45 oxide glasses and dense films.", "g_per_cm3": 5.78}, "thermal_conductivity": {"method": "Calculated by the harmonic theory of Allen and Feldman, in r²SCAN+rVV10 without spin, by our plane-wave PAW DFT code. That relaxed the cell's atoms again at its volume, to 0.003 eV/Å, and found its force constants by perturbation theory, at 500 eV and Γ. They were interpolated to 4×4×4 wavevectors, with the long-ranged forces of the Born charges. A mode's diffusivity sums its couplings to the others by the heat flux, and we gave that sum's delta function a Gaussian's standard deviation of 1.1 meV, which is four spacings of the lower half of the modes. The modes have Bose–Einstein statistics, and the structure is frozen at every temperature. Anharmonicity, the long free paths of sound waves, any electrons' heat and a film's interfaces are left out.", "known_error": "It usually reads low, and it failed its check on films. For about 55 bulk oxide glasses at room temperature, it gave a median 0.8 of the measured value, and 0.65 to 1.1 for eight in ten. About a quarter of those were measured as diffusivities, which we multiplied by our own heat capacities. For 19 oxide and nitride films the median was 0.8 too, but that range was 0.5 to 1.6, and it predicted the changes between one laboratory's films no better than assuming none. In–Zn and In–Ga–Zn oxides read 0.45 to 0.75, and no oxide of Hf or Zr could be checked. Other temperatures are nearly unchecked, and the cold values can be much lower still, as Si₃N₄'s was at 100 K.", "at_300_k_w_per_m_k": 0.984, "along_x_y_and_z_at_300_k_w_per_m_k": [1.01, 0.952, 0.99], "by_temperature_w_per_m_k": {"100 K": 0.464, "150 K": 0.667, "200 K": 0.813, "250 K": 0.914, "300 K": 0.984, "400 K": 1.07, "500 K": 1.12, "600 K": 1.15}}, "dielectric_response": {"method": "Perturbation theory in r²SCAN+rVV10 by our DFT code, on a shifted 2×2×2 mesh, with the ions' part from the harmonic modes at Γ. One soft mode can dominate that part in a cell.", "known_error": "These weren't themselves checked against measurements. In 356 oxide cells both constants were a median 2% above those of a method in VASP, whose static constant erred by about 25% against measured oxides. That one was 1.6 to 1.8 times too high for five of nine films with much La or Zr, and only 0.4 to 0.6 of the four highest measured constants, those of Nb₂O₅, SrTa₂O₆, LaLuO₃ and a bismuth borate.", "electronic_dielectric_constant": 4.65, "static_dielectric_constant": 24.0, "mean_born_charges_e": {"Hf": 5.29, "O": -2.58, "Zr": 5.15}}, "notes_on_the_results": {"remarks": ["2 of the 6 melts showed Bragg peaks at first, and ended amorphous only when cooled again, faster."]}, "run_times": ["r²SCAN+rVV10 relaxation, perturbation theory with a field and Allen–Feldman sums in our DFT code (99 atoms): 503 s on 16 vCPUs (AMD EPYC)."]}